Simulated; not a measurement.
{"formula": "Zn7Ga2", "space_group": "P-31m", "property": "orbital make-up of the electronic states", "method": {"name": "r²SCAN, with Löwdin's projections of the states", "program": "our DFT code", "known_error": "In our tests on 61 crystals, our DFT code and VASP agreed within 0.05 eV on a centre and 1 point on a share nine times in ten, but another choice of orbitals often changes a share by 10 to 60% of itself, and typically moves a centre by 0.1 eV, or by 0.3 for an early metal's d and 0.7 for a metal's p."}, "notes": ["Our DFT code projects the states on free atoms' orbitals, made orthogonal by Löwdin's method, and our own script averages over energy, so counts and shares are approximate.", "A shell's centre is the mean energy of the middle 80% of its filled states, over all its element's atoms, and its marks are the means around their 10% and 90% points. Its count includes its share of the bonds, so a formally empty shell has one too.", "In our tests against measurement (in arXiv:1505.05245 and arXiv:2007.11150), r²SCAN put the d states of Zn and Cd 1.6 to 3.2 eV too high.", "Energies are from the Fermi level, and states are counted down to −17 eV. A shell may have gaps between its marks, so its centre is a mean and needn't be a level. Weight in a distant band can pull a mark far out, and the centre too.", "Densities of states are of both spins, and are converged to about 5%, except beside narrow peaks and in dips. Those at the Fermi level are averaged over about 0.1 eV, so beside a steep edge they take in its tail."], "caution": "Some of these results are doubtful; see the notes after them.", "values": {"filled_shells": {"Zn 3d": {"electrons_per_atom": 10.0, "centre_eV": -7.86, "lower_mark_eV": -8.5, "upper_mark_eV": -7.4}, "Ga 4s": {"electrons_per_atom": 1.5, "centre_eV": -6.31, "lower_mark_eV": -10.5, "upper_mark_eV": -1.4}, "Ga 4p": {"electrons_per_atom": 2.9, "centre_eV": -4.35, "lower_mark_eV": -9.0, "upper_mark_eV": -0.9}}, "states_at_the_fermi_level_per_eV_per_atom": 0.26, "mean_states_per_eV_per_atom_in_ranges_from_the_fermi_level": {"−1.5 to 0 eV": 0.29, "−0.3 to 0 eV": 0.27, "0 to 0.3 eV": 0.27, "0 to 1.5 eV": 0.27}, "shares_at_the_fermi_level_percent": {"Ga 4p": 25, "Ga 4s": 7, "Zn 3d": 2, "the rest": 66}, "states_at_the_fermi_level_per_eV_per_atom_of_its_element": {"Zn 3d": 0.008, "Ga 4s": 0.083, "Ga 4p": 0.29}}, "structure": {"cell": {"a": 4.952, "c": 6.391}, "sites": [["Zn", "1a", 0, 0, 0], ["Zn", "6k", 0.3292, 0, 0.3376], ["Ga", "2c", "1/3", "2/3", 0]], "relaxed_in": "r²SCAN", "starting_structure": "a calculated one from the Alexandria database"}, "ground_state": {"method": "r²SCAN", "program": "our DFT code", "energy_above_hull_meV_per_atom": 57, "magnetic_order": "none"}, "notes_on_the_results": {"notes": ["Within 1.5 eV of the Fermi level the density of states, per eV and atom and averaged over about 0.1 eV, is highest (0.32) at −1.15 eV. Within 1.5 eV of the Fermi level it is lowest (0.26) at +0.45 eV.", "The rest of the states lies in shells that aren't named, such as most elements' outer s, or in no orbital, as between the atoms. At the Fermi level it is so large that the named shells are a poor description. Most metals' empty p shells aren't projected on, so their neighbours' counts and shares take in part of that weight."]}, "run_times": {"this_property": ["Our DFT code, r²SCAN single point with density of states (9 atoms, 384 k-points, 2,475-point k-mesh for the density of states): 13 s on 16 vCPUs (AMD EPYC)."]}}